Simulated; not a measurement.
{"material": "amorphous Sb₁₀Se₉₀", "nominal_atomic_percent": {"Sb": 10.0, "Se": 90.0}, "how_its_cells_were_made": "A learned potential (a NEP) cooled 6 melts of about 100 atoms (starting temperature 1200 K) at 0.7 K/ps, under 0.3 GPa, and another, PET-MAD, annealed them. VASP, in r²SCAN+rVV10 without spin, then relaxed each glass's atoms and volume at 0 K. The melts were cooled under a load, which was chosen to bring six trial glasses near their measured densities. So fast a quench leaves more disorder than a real glass has, and the composition may really crystallise or unmix.", "cell": "Number 1 of 6. One cell's values scatter about the glass's.", "atoms_in_the_cell": {"Sb": 10, "Se": 90}, "structure": {"method": "A learned potential's quench, last relaxed in r²SCAN+rVV10 by our DFT code.", "cubic_cell_side_angstrom": 14.681, "positions_angstrom": {"Sb": [[3.42, 5.04, 5.64], [5.19, 8.19, 6.03], [0.58, 11.44, 12.93], [8.55, 1.75, 1.15], [2.38, 13.45, 10.49], [0.01, 6.73, 2.12], [14.34, 14.04, 7.83], [12.34, 9.29, 1.44], [0.3, 0.26, 1.54], [12.87, 9.46, 5.26]], "Se": [[13.11, 1.78, 4.53], [10.17, 9.61, 14.66], [10.19, 3.49, 2.16], [12.91, 4.11, 4.54], [10.08, 10.48, 11.2], [0.22, 6.76, 6.62], [0.31, 12.16, 9.56], [12.62, 7.0, 6.25], [4.02, 8.64, 1.54], [12.72, 11.92, 13.22], [7.25, 8.53, 8.91], [12.2, 11.37, 10.93], [8.45, 8.07, 0.5], [3.42, 11.21, 11.33], [8.68, 4.86, 3.32], [10.57, 3.9, 9.91], [9.08, 2.05, 10.01], [8.79, 12.47, 10.89], [10.95, 12.33, 6.52], [6.05, 11.86, 7.97], [1.45, 14.18, 3.76], [4.49, 12.8, 4.72], [3.19, 13.52, 8.0], [5.19, 5.69, 11.04], [5.62, 11.75, 1.53], [14.25, 6.32, 10.06], [6.41, 0.05, 13.54], [3.2, 7.36, 4.55], [7.35, 0.69, 3.2], [6.76, 3.5, 0.51], [1.04, 10.97, 0.78], [4.92, 3.43, 11.46], [8.07, 7.16, 13.08], [7.81, 3.47, 13.06], [3.61, 6.64, 12.56], [12.02, 6.86, 10.04], [11.38, 10.18, 7.35], [8.02, 10.73, 8.42], [9.4, 13.77, 12.75], [8.78, 7.2, 7.67], [1.72, 2.93, 13.87], [4.34, 1.85, 4.8], [3.4, 2.5, 8.21], [6.45, 11.93, 5.56], [0.56, 7.94, 8.64], [14.37, 11.74, 5.64], [13.18, 4.05, 12.45], [7.64, 11.04, 2.52], [5.75, 11.89, 11.27], [14.06, 12.35, 1.66], [12.04, 3.45, 8.1], [4.51, 0.88, 14.67], [14.16, 0.96, 9.93], [8.87, 8.32, 5.64], [2.0, 1.47, 4.88], [9.6, 4.58, 5.49], [7.05, 7.59, 4.28], [5.74, 14.23, 11.32], [11.75, 13.85, 8.11], [1.79, 2.55, 1.48], [4.75, 0.59, 8.19], [9.4, 5.21, 13.05], [12.55, 0.84, 2.45], [12.13, 6.69, 1.83], [5.3, 5.87, 7.19], [12.49, 0.66, 13.59], [2.88, 2.75, 10.49], [11.95, 2.93, 14.08], [9.26, 12.56, 1.72], [11.08, 10.1, 3.6], [7.55, 1.64, 6.6], [14.2, 3.09, 8.94], [4.97, 10.14, 14.66], [4.56, 3.85, 3.58], [11.55, 7.86, 12.27], [1.21, 14.35, 13.66], [9.67, 2.3, 5.88], [3.15, 13.63, 0.08], [9.34, 14.13, 3.47], [13.63, 7.77, 13.31], [0.54, 8.96, 12.07], [1.72, 10.83, 6.3], [11.2, 0.27, 11.7], [3.87, 5.48, 14.53], [3.1, 10.89, 4.38], [0.37, 4.86, 13.61], [7.31, 2.79, 8.65], [0.16, 8.92, 3.53], [5.33, 6.73, 1.26], [0.38, 4.87, 3.91]]}}, "density": {"method": "The volume that VASP's r²SCAN+rVV10 gave after the learned potential's quench.", "known_error": "It was about 4% under the measured density in 32 chalcogenide glasses and films.", "g_per_cm3": 4.37}, "thermal_conductivity": {"method": "Calculated by the harmonic theory of Allen and Feldman, in r²SCAN+rVV10 without spin, by our plane-wave PAW DFT code. That relaxed the cell's atoms again at its volume, to 0.003 eV/Å, and found its force constants by perturbation theory, at 300 eV and Γ. They were interpolated to 4×4×4 wavevectors, with the long-ranged forces of the Born charges. A mode's diffusivity sums its couplings to the others by the heat flux, and we gave that sum's delta function a Gaussian's standard deviation of 0.34 meV, which is four spacings of the lower half of the modes. The modes have Bose–Einstein statistics, and the structure is frozen at every temperature. Anharmonicity, the long free paths of sound waves, any electrons' heat and a film's interfaces are left out.", "known_error": "It usually reads low, and it failed its check on changes. For about 35 chalcogenide glasses and films at room temperature, it gave a median of about 0.75 of the measured value, and 0.6 to 1.15 for eight in ten. Most bulk selenides read about 0.7, as did Ge₂Sb₂Te₅, the best-measured film, while one laboratory's films and two Te-rich glasses mostly read high. It followed the changes among bulk Ge–Ga–Se glasses, but among like tellurides it did worse than assuming none. Other temperatures are unchecked, and many such glasses soften or crystallise below 600 K.", "at_300_k_w_per_m_k": 0.119, "along_x_y_and_z_at_300_k_w_per_m_k": [0.115, 0.125, 0.116], "by_temperature_w_per_m_k": {"100 K": 0.111, "150 K": 0.115, "200 K": 0.117, "250 K": 0.118, "300 K": 0.119, "400 K": 0.119, "500 K": 0.119, "600 K": 0.12}}, "run_times": ["r²SCAN+rVV10 relaxation, perturbation theory with a field and Allen–Feldman sums in our DFT code (100 atoms): 1,704 s on 16 vCPUs (AMD EPYC)."]}